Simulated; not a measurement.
{"material": "amorphous Nb₀.₈Si₀.₂O₂.₄ on GaP", "family": "amorphous insulators on silicon, germanium and other cubic channels", "design": {"channel": "GaP", "host": "Nb", "guest": "Si", "share": 0.2, "nitrogen": 0}, "what": "one periodic stack of amorphous Nb₀.₈Si₀.₂O₂.₄ and GaP(001), with two interfaces", "formula": "Ga48Nb28O96P40Si7", "method": "A stack is periodic, with two abrupt interfaces on GaP(001), and has no native oxide, interlayer, hydrogen or fixed charge. Both of the channel's faces end in Ga. The insulator has just enough extra anions to take the electrons of the faces' cut bonds. The insulator was melted and quenched between the faces by the learned potential PET-MAD, with every mass set to 25 u, under restraints that keep the channel whole, its back bonds free of anions, the anions apart and the film unpolarised. Then r²SCAN relaxed it for up to about eight steps at one k-point, with the channel's inner planes held, and lined up the two sides by the potentials at their atoms. The insulator's edges are medians over 6 cells of the glass alone, which PET-MAD quenched and r²SCAN relaxed. They are from PBE0 with 1/ε∞ of exact exchange, in one snapshot of PET-MAD's zero-point and 300 K vibrations. The channel's edges are HSE06's at r²SCAN's lattice, with the valence edge raised as spin–orbit coupling raises r²SCAN's. The code is our DFT code, but for the channel's lattice and spin–orbit shift and the glass's ε∞, which are VASP's.", "check_against_measurements": {"summary": "This method failed its check, against internal photoemission from one group on 12 channels and photoemission from seven groups on silicon. Between channels, a change in the insulator's conduction edge over the channel's valence edge was 0.68 eV off (root mean square), where 0.5 was allowed and predicting no change gives 0.70. A change of insulator was 0.69 eV off for electrons, against 0.64, and 0.87 for holes, against 0.92. Without silica, both were about twice as far off as predicting no change. Against internal photoemission, the conduction edges of insulators other than silica lay 0.5 eV too low on silicon, on average, and 0.5 eV too high on germanium. Barriers for holes were 0.7 eV too high on average, and Al₂O₃'s and HfO₂'s on silicon 0.9 to 2.3 eV too high. Nine of the alloy channels weren't compared, SiGe among them. The channel's gap, which the barrier for electrons subtracts, is unchecked, as are the density, the permittivity and the bonds.", "properties": {}}, "caveats": ["The potential feels no long-range field, and it sets where the ions near the interface end up, and so the interface's dipole. Melting eight pairs again in r²SCAN moved their mean barriers by up to 0.7 eV, and the standard errors leave that out.", "A stack has a gap if r²SCAN gives it over 0.3 eV at its one k-point. The others are averaged in, and the mean is unsound if they are the majority.", "By our own rule, a cell is partly crystallised if its cations' strongest Bragg peak is over half a perfect crystal's. Glassy ones have 0.15 to 0.4 of it, and some lie between.", "The hybrid's gaps of these glasses can miss those of real films by about 2 eV either way. Silica's is 9.9 eV against a measured 8.9 (Afanas'ev and Stesmans, 2000)."], "this_stack": {"electron_barrier_ev": -0.017, "hole_barrier_ev": 3.475, "r2scan_gap_at_one_k_point_ev": 1.407}, "mean_of_all_stacks": {"electron_barrier_ev": 0.018, "hole_barrier_ev": 3.44, "percent_with_a_gap": 90.0}, "partly_crystallised": false, "strongest_bragg_peak_of_the_cations": 0.232, "mean_atom_of_the_channel_faces": {"bonds_to_insulator_anions": 2.062, "bonds_to_insulator_cations": 0.0, "bonds_along_the_face": 0.0, "share_with_under_four_bonds": 0.0}, "largest_force_left_ev_angstrom": 0.092, "quench_ps": 13.8, "structure_from_learned_potential": {"lattice_angstrom": [[10.9, 0.0, 0.0], [0.0, 10.9, 0.0], [0.0, 0.0, 34.468]], "sites_fractional": [["Ga", 0.0363, 0.017, 0.3931], ["Ga", 0.2354, 0.2478, 0.3882], ["Ga", 0.9997, 0.5051, 0.3879], ["Ga", 0.2276, 0.7173, 0.3967], ["Ga", 0.4709, 0.0261, 0.4007], ["Ga", 0.7917, 0.2772, 0.3954], ["Ga", 0.5484, 0.4926, 0.405], ["Ga", 0.7198, 0.7404, 0.3973], ["P", 0.121, 0.3781, 0.3504], ["P", 0.3731, 0.1347, 0.3518], ["P", 0.1332, 0.8674, 0.3558], ["P", 0.3823, 0.6088, 0.3628], ["P", 0.641, 0.3737, 0.356], ["P", 0.8807, 0.1193, 0.3589], ["P", 0.6041, 0.8839, 0.3614], ["P", 0.8668, 0.6356, 0.3553], ["Ga", 0.9965, 0.2461, 0.3152], ["Ga", 0.2523, 0.999, 0.3157], ["Ga", 0.9991, 0.7514, 0.3164], ["Ga", 0.257, 0.5041, 0.3168], ["Ga", 0.5073, 0.255, 0.3162], ["Ga", 0.7419, 0.9961, 0.3198], ["Ga", 0.4939, 0.7478, 0.3204], ["Ga", 0.7532, 0.5041, 0.3157], ["P", 0.125, 0.125, 0.2767], ["P", 0.375, 0.375, 0.2767], ["P", 0.125, 0.625, 0.2767], ["P", 0.375, 0.875, 0.2767], ["P", 0.625, 0.125, 0.2767], ["P", 0.875, 0.375, 0.2767], ["P", 0.625, 0.625, 0.2767], ["P", 0.875, 0.875, 0.2767], ["Ga", 0.0, 0.0, 0.2372], ["Ga", 0.25, 0.25, 0.2372], ["Ga", 0.0, 0.5, 0.2372], ["Ga", 0.25, 0.75, 0.2372], ["Ga", 0.5, 0.0, 0.2372], ["Ga", 0.75, 0.25, 0.2372], ["Ga", 0.5, 0.5, 0.2372], ["Ga", 0.75, 0.75, 0.2372], ["P", 0.125, 0.375, 0.1976], ["P", 0.375, 0.125, 0.1976], ["P", 0.125, 0.875, 0.1976], ["P", 0.375, 0.625, 0.1976], ["P", 0.625, 0.375, 0.1976], ["P", 0.875, 0.125, 0.1976], ["P", 0.625, 0.875, 0.1976], ["P", 0.875, 0.625, 0.1976], ["Ga", 0.0, 0.25, 0.1581], ["Ga", 0.25, 0.0, 0.1581], ["Ga", 0.0, 0.75, 0.1581], ["Ga", 0.25, 0.5, 0.1581], ["Ga", 0.5, 0.25, 0.1581], ["Ga", 0.75, 0.0, 0.1581], ["Ga", 0.5, 0.75, 0.1581], ["Ga", 0.75, 0.5, 0.1581], ["P", 0.125, 0.125, 0.1186], ["P", 0.375, 0.375, 0.1186], ["P", 0.125, 0.625, 0.1186], ["P", 0.375, 0.875, 0.1186], ["P", 0.625, 0.125, 0.1186], ["P", 0.875, 0.375, 0.1186], ["P", 0.625, 0.625, 0.1186], ["P", 0.875, 0.875, 0.1186], ["Ga", 0.006, 0.9999, 0.0774], ["Ga", 0.2524, 0.2484, 0.0795], ["Ga", 0.9894, 0.5116, 0.0795], ["Ga", 0.2479, 0.7519, 0.0774], ["Ga", 0.4992, 0.0011, 0.0809], ["Ga", 0.753, 0.2499, 0.0786], ["Ga", 0.5024, 0.4991, 0.0776], ["Ga", 0.7507, 0.748, 0.0791], ["P", 0.1249, 0.3869, 0.0452], ["P", 0.3762, 0.1192, 0.0407], ["P", 0.1231, 0.8741, 0.036], ["P", 0.3868, 0.6355, 0.0376], ["P", 0.6279, 0.3686, 0.0375], ["P", 0.8857, 0.1342, 0.0373], ["P", 0.6287, 0.8818, 0.0434], ["P", 0.8745, 0.6376, 0.0368], ["Ga", 0.9986, 0.283, 0.0017], ["Ga", 0.2704, 0.9806, 0.9974], ["Ga", 0.9742, 0.7952, 0.9879], ["Ga", 0.2576, 0.5028, 0.0062], ["Ga", 0.5219, 0.2171, 0.0017], ["Ga", 0.7583, 0.9975, 0.0034], ["Ga", 0.496, 0.7894, 0.0001], ["Ga", 0.758, 0.4952, 0.0006], ["O", 0.3876, 0.8864, 0.9748], ["O", 0.8531, 0.7801, 0.6913], ["O", 0.4537, 0.5177, 0.6701], ["O", 0.6284, 0.6259, 0.4206], ["O", 0.9831, 0.4997, 0.8951], ["O", 0.8532, 0.9342, 0.5107], ["Nb", 0.5964, 0.9783, 0.7235], ["O", 0.819, 0.7911, 0.7722], ["O", 0.8797, 0.6549, 0.8341], ["O", 0.0316, 0.4444, 0.7519], ["Nb", 0.5089, 0.2848, 0.7429], ["O", 0.2318, 0.7556, 0.4501], ["O", 0.2894, 0.323, 0.4329], ["O", 0.9105, 0.3882, 0.416], ["O", 0.2912, 0.4494, 0.783], ["O", 0.4628, 0.4404, 0.8384], ["O", 0.0408, 0.9625, 0.4446], ["O", 0.1037, 0.8664, 0.9532], ["O", 0.3654, 0.305, 0.5158], ["Nb", 0.1446, 0.6334, 0.4752], ["O", 0.8066, 0.5707, 0.7324], ["O", 0.2588, 0.1894, 0.8311], ["O", 0.5405, 0.3747, 0.4431], ["O", 0.0715, 0.5483, 0.6116], ["Nb", 0.1268, 0.8626, 0.9016], ["O", 0.469, 0.2252, 0.9492], ["O", 0.8985, 0.4105, 0.9788], ["Nb", 0.6009, 0.1256, 0.9224], ["O", 0.6402, 0.1004, 0.9792], ["Nb", 0.4525, 0.5431, 0.7954], ["O", 0.7557, 0.2613, 0.4503], ["Nb", 0.4753, 0.8205, 0.8998], ["O", 0.9163, 0.2218, 0.7648], ["O", 0.1089, 0.7021, 0.8841], ["Nb", 0.2076, 0.7518, 0.7132], ["O", 0.8499, 0.8956, 0.9752], ["O", 0.4853, 0.6781, 0.7397], ["O", 0.3465, 0.7505, 0.6711], ["O", 0.1638, 0.4, 0.6746], ["O", 0.5827, 0.7618, 0.9537], ["Nb", 0.7797, 0.6224, 0.7916], ["O", 0.5223, 0.6484, 0.8978], ["O", 0.6605, 0.5289, 0.9584], ["O", 0.3138, 0.456, 0.6068], ["O", 0.5277, 0.4561, 0.7557], ["O", 0.3563, 0.0725, 0.4994], ["Si", 0.1318, 0.9653, 0.5552], ["O", 0.9296, 0.2938, 0.5259], ["Nb", 0.9228, 0.6854, 0.8878], ["Nb", 0.2128, 0.0415, 0.4668], ["Nb", 0.3453, 0.396, 0.657], ["O", 0.1547, 0.3936, 0.548], ["O", 0.0695, 0.0782, 0.8026], ["Nb", 0.9081, 0.8722, 0.734], ["O", 0.8086, 0.4497, 0.7932], ["O", 0.1497, 0.2301, 0.7465], ["Si", 0.8038, 0.638, 0.6894], ["O", 0.3601, 0.3326, 0.7146], ["Nb", 0.5011, 0.6861, 0.6889], ["O", 0.3069, 0.3182, 0.8952], ["Nb", 0.3465, 0.1251, 0.607], ["Nb", 0.2404, 0.3604, 0.4821], ["Nb", 0.1981, 0.5596, 0.5786], ["Nb", 0.9988, 0.4258, 0.6528], ["O", 0.5052, 0.1807, 0.8725], ["O", 0.0982, 0.311, 0.9549], ["O", 0.3541, 0.6849, 0.8054], ["Nb", 0.275, 0.2626, 0.9471], ["O", 0.2689, 0.9827, 0.575], ["O", 0.8065, 0.8339, 0.4322], ["O", 0.8105, 0.5004, 0.4888], ["Nb", 0.9189, 0.8611, 0.4717], ["Si", 0.0405, 0.1382, 0.7606], ["Si", 0.4406, 0.1765, 0.5195], ["O", 0.0661, 0.4451, 0.4751], ["Nb", 0.0507, 0.2633, 0.5633], ["O", 0.0909, 0.8638, 0.5879], ["O", 0.6184, 0.6268, 0.8058], ["O", 0.1091, 0.6004, 0.4153], ["O", 0.8961, 0.5646, 0.6607], ["O", 0.2991, 0.8468, 0.7467], ["O", 0.161, 0.64, 0.5321], ["O", 0.0057, 0.0223, 0.733], ["O", 0.6662, 0.6406, 0.6728], ["O", 0.9736, 0.32, 0.61], ["O", 0.912, 0.3471, 0.6916], ["O", 0.2878, 0.525, 0.4799], ["Nb", 0.896, 0.3783, 0.4762], ["O", 0.0528, 0.7759, 0.739], ["O", 0.2081, 0.2115, 0.6002], ["O", 0.956, 0.6584, 0.9503], ["O", 0.7627, 0.9909, 0.7272], ["O", 0.6909, 0.3052, 0.7355], ["O", 0.4602, 0.1442, 0.5654], ["O", 0.5698, 0.1983, 0.4975], ["O", 0.7369, 0.1894, 0.908], ["O", 0.2853, 0.7053, 0.5978], ["O", 0.7569, 0.6706, 0.9044], ["O", 0.1795, 0.5477, 0.9605], ["O", 0.0501, 0.0901, 0.5593], ["O", 0.5624, 0.8619, 0.6867], ["Nb", 0.2342, 0.8501, 0.6226], ["O", 0.5755, 0.1362, 0.4229], ["Nb", 0.024, 0.4948, 0.9457], ["O", 0.5291, 0.9286, 0.7711], ["O", 0.9862, 0.7038, 0.483], ["O", 0.5288, 0.1314, 0.7128], ["O", 0.331, 0.3605, 0.9871], ["O", 0.3336, 0.9854, 0.431], ["Nb", 0.8468, 0.3663, 0.7463], ["Nb", 0.3947, 0.8511, 0.7975], ["Nb", 0.397, 0.2776, 0.849], ["O", 0.3359, 0.9873, 0.6418], ["O", 0.1373, 0.0205, 0.8742], ["O", 0.1466, 0.1289, 0.4131], ["O", 0.1319, 0.8256, 0.6657], ["O", 0.2226, 0.5853, 0.7203], ["O", 0.4198, 0.2502, 0.6418], ["O", 0.2428, 0.102, 0.9587], ["Nb", 0.1897, 0.4068, 0.7418], ["O", 0.1446, 0.9342, 0.5094], ["O", 0.2763, 0.9564, 0.8165], ["O", 0.3099, 0.8449, 0.8998], ["O", 0.4692, 0.2348, 0.7908], ["Si", 0.602, 0.2445, 0.4538], ["O", 0.4875, 0.8434, 0.8453], ["Si", 0.1822, 0.063, 0.8323], ["Si", 0.6358, 0.6414, 0.9302], ["O", 0.5775, 0.959, 0.9074], ["O", 0.1527, 0.1948, 0.4866], ["O", 0.943, 0.8525, 0.8902]]}, "structure_after_r2scan": {"lattice_angstrom": [[10.9, 0.0, 0.0], [0.0, 10.9, 0.0], [0.0, 0.0, 34.468]], "sites_fractional": [["Ga", 0.0332, 0.0157, 0.3939], ["Ga", 0.2336, 0.2466, 0.391], ["Ga", 0.9981, 0.5031, 0.3865], ["Ga", 0.2289, 0.7135, 0.3963], ["Ga", 0.4694, 0.0178, 0.3993], ["Ga", 0.7901, 0.2759, 0.393], ["Ga", 0.5456, 0.4893, 0.4042], ["Ga", 0.7146, 0.7378, 0.3985], ["P", 0.1223, 0.3744, 0.351], ["P", 0.3692, 0.1341, 0.3531], ["P", 0.1326, 0.8669, 0.3566], ["P", 0.3826, 0.6063, 0.3623], ["P", 0.6392, 0.3728, 0.355], ["P", 0.8807, 0.1174, 0.3582], ["P", 0.6029, 0.8802, 0.361], ["P", 0.8649, 0.6374, 0.356], ["Ga", 0.9967, 0.2448, 0.315], ["Ga", 0.2505, 0.9982, 0.3157], ["Ga", 0.9984, 0.7514, 0.3164], ["Ga", 0.2562, 0.5026, 0.3166], ["Ga", 0.5047, 0.2532, 0.3161], ["Ga", 0.7412, 0.9942, 0.3192], ["Ga", 0.4935, 0.7454, 0.3195], ["Ga", 0.7532, 0.5046, 0.3156], ["P", 0.125, 0.125, 0.2767], ["P", 0.375, 0.375, 0.2767], ["P", 0.125, 0.625, 0.2767], ["P", 0.375, 0.875, 0.2767], ["P", 0.625, 0.125, 0.2767], ["P", 0.875, 0.375, 0.2767], ["P", 0.625, 0.625, 0.2767], ["P", 0.875, 0.875, 0.2767], ["Ga", 0.0, 0.0, 0.2372], ["Ga", 0.25, 0.25, 0.2372], ["Ga", 0.0, 0.5, 0.2372], ["Ga", 0.25, 0.75, 0.2372], ["Ga", 0.5, 0.0, 0.2372], ["Ga", 0.75, 0.25, 0.2372], ["Ga", 0.5, 0.5, 0.2372], ["Ga", 0.75, 0.75, 0.2372], ["P", 0.125, 0.375, 0.1976], ["P", 0.375, 0.125, 0.1976], ["P", 0.125, 0.875, 0.1976], ["P", 0.375, 0.625, 0.1976], ["P", 0.625, 0.375, 0.1976], ["P", 0.875, 0.125, 0.1976], ["P", 0.625, 0.875, 0.1976], ["P", 0.875, 0.625, 0.1976], ["Ga", 0.0, 0.25, 0.1581], ["Ga", 0.25, 0.0, 0.1581], ["Ga", 0.0, 0.75, 0.1581], ["Ga", 0.25, 0.5, 0.1581], ["Ga", 0.5, 0.25, 0.1581], ["Ga", 0.75, 0.0, 0.1581], ["Ga", 0.5, 0.75, 0.1581], ["Ga", 0.75, 0.5, 0.1581], ["P", 0.125, 0.125, 0.1186], ["P", 0.375, 0.375, 0.1186], ["P", 0.125, 0.625, 0.1186], ["P", 0.375, 0.875, 0.1186], ["P", 0.625, 0.125, 0.1186], ["P", 0.875, 0.375, 0.1186], ["P", 0.625, 0.625, 0.1186], ["P", 0.875, 0.875, 0.1186], ["Ga", 0.0065, 0.9987, 0.0767], ["Ga", 0.2519, 0.2472, 0.0789], ["Ga", 0.9903, 0.5101, 0.0793], ["Ga", 0.247, 0.7518, 0.0772], ["Ga", 0.4965, 0.0032, 0.0811], ["Ga", 0.753, 0.2484, 0.0786], ["Ga", 0.5021, 0.4974, 0.0778], ["Ga", 0.7503, 0.7487, 0.0794], ["P", 0.124, 0.3841, 0.0444], ["P", 0.3731, 0.1147, 0.0387], ["P", 0.1212, 0.8688, 0.034], ["P", 0.3822, 0.6301, 0.0372], ["P", 0.6241, 0.364, 0.0376], ["P", 0.8836, 0.1317, 0.0366], ["P", 0.6258, 0.8835, 0.0442], ["P", 0.8711, 0.635, 0.0364], ["Ga", 0.9964, 0.2808, 0.0011], ["Ga", 0.2681, 0.9744, 0.9947], ["Ga", 0.9619, 0.7874, 0.9869], ["Ga", 0.2523, 0.4984, 0.0037], ["Ga", 0.5166, 0.2169, 0.9996], ["Ga", 0.7518, 0.9979, 0.0026], ["Ga", 0.4965, 0.7811, 0.0028], ["Ga", 0.7531, 0.491, 0.001], ["O", 0.3839, 0.8673, 0.9709], ["O", 0.8551, 0.7504, 0.6843], ["O", 0.4523, 0.487, 0.6636], ["O", 0.6265, 0.6201, 0.4212], ["O", 0.9663, 0.4872, 0.8942], ["O", 0.8603, 0.9171, 0.514], ["Nb", 0.591, 0.9435, 0.7265], ["O", 0.8241, 0.7569, 0.7649], ["O", 0.8595, 0.6286, 0.8312], ["O", 0.0248, 0.4239, 0.7451], ["Nb", 0.497, 0.2556, 0.7387], ["O", 0.2331, 0.7421, 0.4501], ["O", 0.2853, 0.3075, 0.4382], ["O", 0.9064, 0.3875, 0.414], ["O", 0.2868, 0.4343, 0.7739], ["O", 0.4483, 0.4178, 0.8332], ["O", 0.0329, 0.96, 0.4452], ["O", 0.0772, 0.8628, 0.9501], ["O", 0.3777, 0.3013, 0.5187], ["Nb", 0.1382, 0.6219, 0.4732], ["O", 0.8004, 0.5404, 0.7234], ["O", 0.245, 0.1663, 0.8291], ["O", 0.5372, 0.3672, 0.4414], ["O", 0.0809, 0.535, 0.6105], ["Nb", 0.0976, 0.8517, 0.8983], ["O", 0.4652, 0.2229, 0.9467], ["O", 0.8942, 0.4071, 0.9793], ["Nb", 0.5912, 0.1163, 0.9205], ["O", 0.6334, 0.0986, 0.9777], ["Nb", 0.4391, 0.5153, 0.7881], ["O", 0.7548, 0.2562, 0.4476], ["Nb", 0.4432, 0.8161, 0.9127], ["O", 0.9083, 0.1997, 0.7554], ["O", 0.0849, 0.6896, 0.882], ["Nb", 0.2112, 0.7347, 0.7098], ["O", 0.8371, 0.8885, 0.9756], ["O", 0.464, 0.6233, 0.7333], ["O", 0.3467, 0.7251, 0.6651], ["O", 0.1617, 0.3719, 0.6686], ["O", 0.5875, 0.7584, 0.9575], ["Nb", 0.774, 0.5935, 0.7853], ["O", 0.4898, 0.6456, 0.9069], ["O", 0.6469, 0.5216, 0.9606], ["O", 0.3128, 0.4331, 0.6014], ["O", 0.5363, 0.4183, 0.7552], ["O", 0.357, 0.0776, 0.4947], ["Si", 0.1322, 0.9408, 0.5529], ["O", 0.9234, 0.2748, 0.521], ["Nb", 0.8982, 0.6662, 0.8844], ["Nb", 0.2124, 0.0351, 0.4655], ["Nb", 0.3422, 0.3679, 0.6496], ["O", 0.1545, 0.385, 0.5439], ["O", 0.0608, 0.0602, 0.7939], ["Nb", 0.9076, 0.8448, 0.7268], ["O", 0.8015, 0.4216, 0.7848], ["O", 0.1418, 0.2101, 0.7377], ["Si", 0.7995, 0.61, 0.6808], ["O", 0.3586, 0.3088, 0.7094], ["Nb", 0.4949, 0.652, 0.6837], ["O", 0.2976, 0.3024, 0.8918], ["Nb", 0.353, 0.1002, 0.6014], ["Nb", 0.2453, 0.355, 0.4875], ["Nb", 0.1974, 0.5472, 0.5738], ["Nb", 0.9969, 0.4016, 0.6437], ["O", 0.4948, 0.1649, 0.8701], ["O", 0.0943, 0.3058, 0.954], ["O", 0.3592, 0.6638, 0.8042], ["Nb", 0.2692, 0.2574, 0.9443], ["O", 0.2713, 0.9579, 0.5713], ["O", 0.7884, 0.8367, 0.4349], ["O", 0.809, 0.4924, 0.4883], ["Nb", 0.9121, 0.8545, 0.4712], ["Si", 0.0329, 0.1169, 0.7514], ["Si", 0.4487, 0.1702, 0.5174], ["O", 0.065, 0.439, 0.473], ["Nb", 0.0587, 0.2339, 0.551], ["O", 0.095, 0.8373, 0.5848], ["O", 0.6139, 0.6059, 0.7975], ["O", 0.1123, 0.5927, 0.4137], ["O", 0.8831, 0.5346, 0.6502], ["O", 0.3048, 0.818, 0.7438], ["O", 0.1391, 0.6325, 0.5311], ["O", 0.9998, 0.9998, 0.724], ["O", 0.6599, 0.6191, 0.666], ["O", 0.9854, 0.3003, 0.6012], ["O", 0.9112, 0.3244, 0.6836], ["O", 0.2858, 0.5196, 0.4857], ["Nb", 0.8948, 0.3729, 0.4734], ["O", 0.0553, 0.7586, 0.7352], ["O", 0.2185, 0.189, 0.5916], ["O", 0.9376, 0.6485, 0.9488], ["O", 0.7572, 0.9596, 0.727], ["O", 0.6819, 0.2742, 0.7258], ["O", 0.4703, 0.1184, 0.5612], ["O", 0.577, 0.1929, 0.4958], ["O", 0.73, 0.1694, 0.905], ["O", 0.2936, 0.685, 0.5925], ["O", 0.7322, 0.6503, 0.9019], ["O", 0.1689, 0.5482, 0.9595], ["O", 0.0466, 0.0627, 0.5581], ["O", 0.5569, 0.826, 0.6909], ["Nb", 0.2417, 0.8289, 0.6192], ["O", 0.5726, 0.1267, 0.4223], ["Nb", 0.0142, 0.4915, 0.9444], ["O", 0.532, 0.8945, 0.7756], ["O", 0.9818, 0.6963, 0.4781], ["O", 0.5195, 0.0931, 0.7146], ["O", 0.3272, 0.3592, 0.9833], ["O", 0.3258, 0.9732, 0.4302], ["Nb", 0.8331, 0.3405, 0.7363], ["Nb", 0.3938, 0.8316, 0.8038], ["Nb", 0.3852, 0.256, 0.8448], ["O", 0.3464, 0.9632, 0.6371], ["O", 0.1069, 0.0008, 0.8671], ["O", 0.1404, 0.1297, 0.4175], ["O", 0.1399, 0.8179, 0.6629], ["O", 0.2106, 0.5635, 0.7126], ["O", 0.4222, 0.2222, 0.6374], ["O", 0.2422, 0.0949, 0.9563], ["Nb", 0.178, 0.3882, 0.7322], ["O", 0.1509, 0.9221, 0.5064], ["O", 0.2581, 0.9324, 0.8126], ["O", 0.28, 0.841, 0.9019], ["O", 0.4518, 0.2095, 0.7872], ["Si", 0.6023, 0.2385, 0.4514], ["O", 0.4571, 0.8324, 0.8524], ["Si", 0.1649, 0.0416, 0.8263], ["Si", 0.6201, 0.6341, 0.9323], ["O", 0.5542, 0.9479, 0.9101], ["O", 0.148, 0.1914, 0.4984], ["O", 0.9133, 0.8337, 0.8873]]}, "definitions": "The barrier for holes is the channel's valence edge less the insulator's, and that for electrons is the insulator's conduction edge less the channel's. By our own rule, the glass's valence edge passes over one filled level for every 20 anions, which in oxides usually puts it 0.2 to 0.7 eV under the highest, and with nitrogen can put it further. Its conduction edge passes over up to as many empty levels that are spread over fewer than ten atoms.", "run_times": ["r²SCAN and HSE06 on the channel's crystal in our DFT code (8 atoms): 15 s on 16 vCPUs (AMD EPYC).", "melt, quench and vibrations of the glass with PET-MAD, 6 runs (102 atoms): 1,927 to 2,257 s each on 4 vCPUs (AMD EPYC).", "r²SCAN relaxation of the glass in our DFT code, 6 runs (102 atoms): 293 to 1,144 s each on 16 vCPUs (AMD EPYC, Intel Xeon).", "levels of the glass in our DFT code, once with HSE06 and twice with dielectric-dependent PBE0, 6 runs (102 atoms): 356 to 1,213 s each on 16 vCPUs (AMD EPYC, Intel Xeon).", "melt and quench of the insulator on the channel with PET-MAD, 10 runs (219 atoms): 562 to 2,182 s each on 16 vCPUs (AMD EPYC, Intel Xeon).", "r²SCAN relaxation of the stack in our DFT code, 10 runs (219 atoms): 243 to 984 s each on 16 vCPUs (AMD EPYC, Intel Xeon)."]}